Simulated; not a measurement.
{"formula": "MnWO4", "space_group": "P2/c", "property": "the band gap in LAK, TASK, mTASK or HLE17, semilocal stand-ins for a hybrid", "method": {"name": "a meta-GGA made for gaps, starting from the crystal as relaxed in r²SCAN+U (U = 1.7 eV on Mn and 3 eV on W)", "program": "VASP 6.6.1", "settings": {"functional": "mTASK"}, "run_in": "mTASK", "in_general": "Each meta-GGA is self-consistent on the ground state's structure and magnetic order, without spin–orbit coupling. Against measured gaps, our mean signed errors for s–p semiconductors and for insulators over 4.5 eV were: TASK +0.1 and −0.5 eV, mTASK +0.4 and +0.5, LAK −0.2 and −2.4, HLE17 −0.3 and −1.7, and r²SCAN −0.6 and −2.5. All were low for oxides with empty d shells, and TASK averaged −0.7 in oxides and fluorides. VASP gives the levels, and our own scripts find the band edges. Any check in GPAW calls Libxc through a wrapper of our own for LAK and HLE17, and makes some of its PAW files afresh."}, "structure": {"cell": {"a": 4.824, "b": 5.771, "c": 5, "beta": 91.1}, "sites": [["Mn", "2e", 0, 0.1816, 0.25], ["W", "2f", 0.5, 0.6799, 0.25], ["O", "4g", 0.2483, 0.1263, 0.6048], ["O", "4g", 0.2898, 0.3969, 0.0578]], "relaxed_in": "r²SCAN+U (U = 1.7 eV on Mn and 3 eV on W)", "starting_structure": "a measured one from the Crystallography Open Database"}, "values": {"band_gap_in_mTASK_in_eV": 2.81, "excess_of_the_least_direct_gap_over_the_band_gap_in_mTASK_in_eV": 0.1}, "notes_on_the_results": {"notes": ["Band gap in mTASK, by VASP, on the structure and in the magnetic order that r²SCAN+U gave: 2.81 eV, indirect. The least direct gap is 2.91 eV. That is in the zone of the magnetic cell, which is twice as large as the crystal's primitive cell and folds its bands.", "Band gap in r²SCAN+U itself, by our DFT code in the ground state: 2.58 eV, indirect.", "Moments within atomic spheres in mTASK: Mn 4.30 μB (r²SCAN+U has 4.18)."]}, "run_times": {"this_calculation": ["VASP, mTASK ground state and band-edge search, including its r²SCAN start (24 atoms, 36 k-points, spin-polarised): 58 min on 16 vCPUs (AMD EPYC)."]}}